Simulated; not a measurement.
{"formula": "C24H20AlCl4P", "space_group": "I-4", "property": "electric field gradients and quadrupole couplings", "method": {"name": "r²SCAN+rVV10", "program": "dft", "known_error": "In our tests on 74 crystals, 83 quadrupole couplings of various elements lay typically 10% from the measured ones, and within 25% four times in five, though small ones can be far off."}, "notes": ["The gradients are for atoms at rest. Vzz is the tensor's principal value of largest size. A coupling is the size of eQVzz/h, for the isotope's tabulated quadrupole moment Q (Stone, IAEA, INDC(NDS)-0833, 2021). A site's number counts its element's sites in the structure's order.", "Our tests had no ²H. Where water or a CH₃, NH₃ or NH₄ group turns, a measured coupling is an average, and can be far smaller.", "The remaining notes are on the crystal's structure and ground state.", "In a crystal of molecules, the gap in r²SCAN+rVV10 was typically 35 to 45% narrower than by G₀W₀ in our tests."], "values": {"sites": {"Al": {"Vzz_1e21_V_per_m2": 0.5, "asymmetry": 0.0, "isotope": "27Al", "quadrupole_coupling_size_MHz": 1.75, "highest_NQR_line_MHz": 0.526}, "C1": {"Vzz_1e21_V_per_m2": 3.32, "asymmetry": 0.08}, "C2": {"Vzz_1e21_V_per_m2": 2.98, "asymmetry": 0.22}, "C3": {"Vzz_1e21_V_per_m2": -1.8, "asymmetry": 0.54}, "C4": {"Vzz_1e21_V_per_m2": 3.6, "asymmetry": 0.02}, "C5": {"Vzz_1e21_V_per_m2": 3.23, "asymmetry": 0.22}, "C6": {"Vzz_1e21_V_per_m2": 3.04, "asymmetry": 0.11}, "P": {"Vzz_1e21_V_per_m2": -0.014, "asymmetry": 0.0}, "H1": {"Vzz_1e21_V_per_m2": 2.84, "asymmetry": 0.06, "isotope": "2H", "quadrupole_coupling_size_MHz": 0.196, "highest_NQR_line_MHz": 0.15}, "H2": {"Vzz_1e21_V_per_m2": 2.81, "asymmetry": 0.07, "isotope": "2H", "quadrupole_coupling_size_MHz": 0.194, "highest_NQR_line_MHz": 0.149}, "H3": {"Vzz_1e21_V_per_m2": 2.81, "asymmetry": 0.08, "isotope": "2H", "quadrupole_coupling_size_MHz": 0.194, "highest_NQR_line_MHz": 0.149}, "H4": {"Vzz_1e21_V_per_m2": 2.83, "asymmetry": 0.06, "isotope": "2H", "quadrupole_coupling_size_MHz": 0.196, "highest_NQR_line_MHz": 0.15}, "H5": {"Vzz_1e21_V_per_m2": 2.87, "asymmetry": 0.07, "isotope": "2H", "quadrupole_coupling_size_MHz": 0.198, "highest_NQR_line_MHz": 0.152}, "Cl": {"Vzz_1e21_V_per_m2": 11.2, "asymmetry": 0.03, "Vzz_axis": "towards a neighbouring Al", "isotope": "35Cl", "quadrupole_coupling_size_MHz": 22.2, "highest_NQR_line_MHz": 11.1}}}, "structure": {"cell": {"a": 12.92, "c": 6.774}, "sites": [["Al", "2a", 0, 0, 0], ["C", "8g", 0.0057, 0.273, 0.659], ["C", "8g", 0.0253, 0.6465, 0.5376], ["C", "8g", 0.0457, 0.3977, 0.4057], ["C", "8g", 0.1077, 0.238, 0.6527], ["C", "8g", 0.1364, 0.6481, 0.0985], ["C", "8g", 0.1788, 0.2839, 0.5265], ["P", "2c", 0, 0.5, 0.25], ["H", "8g", 0.0493, 0.7631, 0.7578], ["H", "8g", 0.1042, 0.6179, 0.5452], ["H", "8g", 0.1, 0.7039, 0.1956], ["H", "8g", 0.1307, 0.174, 0.7464], ["H", "8g", 0.2416, 0.7587, 0.9749], ["Cl", "8g", 0.0406, 0.1323, 0.1753]], "relaxed_in": "r²SCAN+rVV10", "starting_structure": "a measured one from the Crystallography Open Database"}, "ground_state": {"method": "r²SCAN+rVV10", "program": "dft", "energy_above_hull_meV_per_atom": 134, "magnetic_order": "none"}, "notes_on_the_results": {"notes": ["Among the atoms of Cl, Vzz lies along 4 different directions.", "By Löwdin's projections, Cl's p orbital along the axis of Vzz holds 1.71 electrons, and the two across it 1.91 each on average. These counts move charge from anions to cations, so they compare only between sites with like neighbours, and to about 0.03 electron. In our tests an imbalance of under 0.2 electron followed the gradient poorly."]}, "run_times": {"this_property": ["r²SCAN+rVV10 single point with electric field gradients (50 atoms, 81 k-points): 22 s on 16 vCPUs (AMD EPYC).", "r²SCAN+rVV10 single point (50 atoms, 81 k-points): 26 s on 16 vCPUs (AMD EPYC).", "Together these used 13 vCPU-minutes."]}}